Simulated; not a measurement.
{"material": "amorphous SiO₂/largely crystalline HfO₂ with an oxide layer of Sn, at 10.9×10¹⁴ cations/cm²", "family": "thinner and thicker dipole layers between amorphous silica and largely crystalline hafnia", "design": {"dopant": "Sn", "codopant": null, "share": 50, "cations": 12}, "added_cations_1e14_per_cm2": {"Sn": 10.88}, "method": "Learned potentials made this structure. NEP89 quenched the two films, and PET-MAD relaxed them, and then, with every mass set to 25 u, melted the middle of the stack at 5000 K, held it at 3200 K for 4.5 ps, cooled it to 1400 K in 9 ps and then to 100 K, and relaxed it. r²SCAN at 500 eV (PAW, Γ point, dipole correction) then relaxed it for up to 12 steps, towards 0.12 eV/Å. Atoms tagged 0 stayed where the potentials put them, and those tagged 2 moved as one body. The undoped stacks' and crystalline oxides' values were calculated beforehand in the DFT code, with the same PAW files. A threshold shift is the vacuum step of a blank, which is the same stack with a layer of HfO₂, less this stack's. The blank's layer has as many cations as this one. What HSE06 adds to the blank is taken from a blank with eight. No cell was tested for whether bonds still join the silica to the hafnia.", "check_against_measurements": "At this dose the method failed its check. With La, Al and Y, mean shifts from the blank were 0.37 V off, where predicting no shift gives 0.29, though the three came out in the measured order. From the stack with no layer, which wasn't the check's zero, they were 0.20 V off. The measured values were interpolated or scaled from other doses, and the other elements and quantities are unchecked at this one. No measured shift was compared for Sn.", "limits": "There is no silicon channel, gate metal or fixed charge, and the layer was put at the interface by hand. The potentials have no explicit long-range electrostatics. PET-MAD's energies favour large dipoles more than r²SCAN's do, so it probably exaggerates differences between layers. The slab's free faces can set its gap. The melt's height is fixed by an assumed volume for each oxide, which the added thickness mostly repeats.", "note": "This is one small glass. Its step scatters from glass to glass by 0.6 to 1.2 V, depending on the layer, so only the mean of many is a prediction. A state's shares are as the DFT code divides it among the atoms, and another division would give other shares.", "zero_of_the_shifts": "The blank only adds HfO₂ to HfO₂, which should shift nothing, yet its vacuum step lies 0.41 ± 0.05 V from that of the stack with no layer, for an unknown cause. So the zero of these shifts is unsure by about that much, and those from the blank were mostly more negative than the measured ones.", "threshold_shift_of_all_cells_V": {"mean": 0.073, "standard_error": 0.07, "cells": 122, "mean_from_the_stack_with_no_layer": 0.473}, "r2SCAN": {"vacuum_step_hafnia_less_silica_eV": -0.631, "slab_gap_eV": 2.106, "highest_filled_state_shares": {"Si": 0.0, "O": 0.96, "Hf": 0.04, "Sn": 0.0}, "lowest_empty_state_shares": {"Si": 0.02, "O": 0.61, "Hf": 0.03, "Sn": 0.34}, "threshold_shift_V": -1.298, "largest_force_left_eV_per_angstrom": 0.502, "dopants": {"Sn": {"effective_coordination_number": 4.97, "oxygen_bond_angstrom": 2.028, "share_of_its_oxygens_on_Si": 0.41, "share_of_its_oxygens_on_Hf": 0.59}}, "Si_O_Si_bridges": 38, "oxygens_on_one_Si": 20, "O_O_bonds": 0}, "structure_from_the_learned_potentials": {"cell_angstrom": [10.5, 10.5, 31.0], "elements": "Si Si O O Si O O Si O Si Si Si O O O O Si Si O O O O Si O O O O O Si O Si O O O O O Si O Si O Si O O O O O O O O O Si O Si Si Si Si O Si O O O O O Si Si O O O O O O Si O Hf O Hf O O O O O O O O O Hf O Hf Hf O O O O O O Hf Hf O Hf Hf O O O O O O Hf Hf O Hf Hf Hf O O Hf O Hf O O Hf O Hf O O Hf Hf O Hf O O O O O O Hf O O O O Hf O Hf O O O O Sn Sn Sn O O O O O O O O O Sn O Sn O O O Sn Sn O O O Sn O O O O Sn Sn O Sn Sn O", "tags": "011000010001101000101101010110100101011010111000000101110001111011010101222121111121211212211212111121122221112122212222222212112221112211221111111111111111111111111111111111111111", "positions_angstrom": [[4.136, 7.156, 6.515], [7.08, 0.028, 11.49], [7.373, 1.499, 10.67], [8.192, 3.64, 8.833], [0.783, 10.255, 6.167], [3.46, 0.611, 9.199], [5.888, 6.121, 8.733], [2.623, 9.063, 15.375], [10.328, 5.417, 8.112], [1.398, 2.364, 6.66], [1.23, 7.497, 6.086], [5.602, 5.999, 14.106], [7.884, 9.264, 10.812], [1.045, 3.868, 6.236], [2.111, 3.19, 10.051], [9.166, 0.664, 9.032], [3.33, 0.616, 7.591], [4.938, 7.411, 9.13], [3.484, 9.496, 14.082], [4.761, 0.127, 7.052], [5.211, 2.155, 13.345], [0.386, 2.0, 13.149], [5.347, 4.935, 7.711], [2.771, 9.167, 11.045], [4.253, 4.158, 8.62], [6.702, 6.07, 15.348], [7.31, 9.97, 7.268], [1.354, 6.527, 10.047], [8.888, 8.02, 11.123], [4.71, 5.647, 6.395], [8.224, 2.85, 10.297], [0.608, 2.029, 8.041], [0.932, 1.259, 5.531], [1.059, 0.516, 10.248], [3.703, 7.352, 8.073], [3.419, 5.221, 10.893], [5.804, 9.42, 7.336], [4.63, 2.954, 10.904], [7.827, 5.231, 12.379], [8.168, 1.87, 6.886], [0.048, 1.394, 9.393], [9.794, 10.191, 6.763], [7.792, 0.252, 12.933], [5.531, 10.147, 11.713], [4.872, 7.432, 16.877], [0.265, 6.257, 5.642], [1.03, 7.616, 7.715], [5.348, 8.243, 6.268], [2.071, 10.156, 7.185], [5.714, 8.797, 8.84], [7.937, 3.423, 7.26], [9.934, 2.55, 10.457], [8.584, 0.428, 7.51], [2.641, 0.146, 10.528], [3.609, 3.876, 10.046], [2.144, 6.077, 11.354], [6.418, 3.913, 7.083], [10.377, 4.962, 6.549], [2.784, 7.264, 5.658], [4.716, 7.425, 10.722], [9.934, 8.526, 12.275], [7.987, 4.017, 11.34], [9.121, 10.287, 15.044], [0.256, 6.779, 8.88], [4.061, 2.261, 12.245], [8.146, 6.672, 11.7], [2.973, 2.084, 6.962], [9.576, 7.582, 9.679], [0.846, 8.879, 5.315], [2.849, 3.166, 13.0], [8.918, 4.305, 6.304], [7.609, 0.293, 14.526], [3.635, 0.384, 25.62], [10.255, 7.382, 24.157], [6.121, 2.133, 23.857], [5.888, 5.591, 21.293], [6.119, 5.632, 23.864], [1.142, 8.469, 19.66], [10.397, 8.584, 17.288], [5.072, 3.804, 21.966], [8.649, 0.902, 17.59], [2.446, 2.809, 20.801], [0.87, 9.13, 23.865], [0.845, 0.616, 18.588], [0.868, 5.633, 23.87], [6.574, 8.129, 16.145], [2.291, 6.025, 18.238], [2.342, 2.133, 25.249], [4.412, 2.014, 21.196], [8.884, 3.881, 25.625], [8.844, 2.138, 23.661], [1.114, 5.088, 12.237], [6.646, 1.638, 20.963], [3.597, 2.139, 23.665], [6.349, 1.627, 18.339], [10.255, 3.882, 24.154], [7.536, 0.527, 19.437], [8.764, 3.84, 16.502], [2.003, 5.94, 14.327], [8.291, 2.572, 21.703], [6.12, 9.131, 23.862], [9.113, 6.601, 19.388], [10.027, 3.773, 21.939], [3.596, 9.13, 23.668], [3.633, 3.882, 25.623], [8.842, 5.631, 23.669], [2.341, 5.631, 25.254], [0.371, 7.038, 18.459], [1.736, 0.013, 20.885], [4.672, 9.102, 21.218], [2.341, 9.131, 25.252], [2.545, 9.96, 18.905], [8.884, 0.385, 25.616], [8.882, 7.382, 25.627], [7.59, 9.13, 25.25], [10.25, 7.423, 22.056], [10.258, 0.382, 24.148], [6.442, 3.881, 25.675], [3.592, 5.631, 23.667], [7.592, 2.133, 25.246], [3.632, 7.381, 25.622], [5.008, 0.383, 24.151], [6.445, 0.384, 25.675], [1.192, 3.88, 25.681], [9.333, 5.707, 21.39], [7.59, 5.631, 25.252], [7.614, 4.381, 21.208], [0.683, 1.664, 20.386], [1.195, 0.383, 25.675], [1.192, 7.384, 25.685], [6.442, 7.383, 25.677], [9.094, 1.883, 20.008], [4.693, 0.357, 22.143], [6.379, 9.432, 20.338], [5.004, 3.882, 24.15], [8.844, 9.128, 23.667], [4.252, 5.1, 14.518], [1.381, 4.15, 15.278], [0.87, 2.134, 23.862], [5.005, 7.38, 24.151], [10.121, 0.638, 21.959], [0.067, 9.221, 21.244], [4.969, 7.307, 21.988], [0.635, 5.686, 20.269], [2.835, 9.624, 16.912], [10.318, 5.725, 16.887], [1.689, 2.196, 14.607], [10.027, 8.585, 14.245], [7.585, 7.878, 19.677], [6.496, 9.797, 15.132], [4.085, 5.194, 19.957], [8.957, 9.434, 20.075], [2.492, 7.43, 15.435], [0.968, 3.333, 18.747], [3.089, 1.056, 11.801], [1.058, 9.686, 15.068], [0.156, 6.664, 14.382], [6.282, 5.174, 12.89], [10.28, 0.009, 16.868], [6.068, 6.493, 19.406], [0.238, 3.725, 16.962], [7.311, 8.718, 17.87], [8.502, 7.718, 15.291], [5.864, 3.672, 16.5], [8.867, 5.735, 15.37], [4.22, 6.695, 18.531], [3.963, 0.635, 19.696], [8.782, 4.846, 13.626], [7.573, 6.87, 21.456], [2.177, 4.598, 19.842], [3.326, 2.009, 15.629], [3.756, 8.372, 19.58], [5.292, 7.523, 13.725], [7.289, 1.789, 15.019], [4.253, 8.62, 12.317], [7.369, 2.409, 16.876], [0.418, 1.833, 16.144], [1.077, 3.16, 11.744], [4.808, 3.139, 15.002], [2.612, 6.993, 12.62]]}, "structure_after_r2SCAN": {"cell_angstrom": [10.5, 10.5, 31.0], "elements": "Si Si O O Si O O Si O Si Si Si O O O O Si Si O O O O Si O O O O O Si O Si O O O O O Si O Si O Si O O O O O O O O O Si O Si Si Si Si O Si O O O O O Si Si O O O O O O Si O Hf O Hf O O O O O O O O O Hf O Hf Hf O O O O O O Hf Hf O Hf Hf O O O O O O Hf Hf O Hf Hf Hf O O Hf O Hf O O Hf O Hf O O Hf Hf O Hf O O O O O O Hf O O O O Hf O Hf O O O O Sn Sn Sn O O O O O O O O O Sn O Sn O O O Sn Sn O O O Sn O O O O Sn Sn O Sn Sn O", "tags": "011000010001101000101101010110100101011010111000000101110001111011010101222121111121211212211212111121122221112122212222222212112221112211221111111111111111111111111111111111111111", "positions_angstrom": [[4.136, 7.156, 6.515], [7.113, 0.107, 11.352], [7.334, 1.569, 10.53], [8.192, 3.64, 8.833], [0.783, 10.255, 6.167], [3.46, 0.611, 9.199], [5.888, 6.121, 8.733], [2.705, 9.37, 15.105], [10.328, 5.417, 8.112], [1.398, 2.364, 6.66], [1.23, 7.497, 6.086], [5.599, 6.13, 14.03], [7.849, 9.298, 10.702], [1.045, 3.868, 6.236], [2.112, 3.219, 10.056], [9.166, 0.664, 9.032], [3.33, 0.616, 7.591], [4.938, 7.411, 9.13], [3.764, 9.659, 13.936], [4.761, 0.127, 7.052], [5.175, 2.112, 13.355], [0.292, 2.072, 13.01], [5.347, 4.935, 7.711], [2.796, 9.134, 10.938], [4.253, 4.158, 8.62], [6.658, 6.263, 15.295], [7.31, 9.97, 7.268], [1.398, 6.497, 9.999], [8.901, 8.109, 11.083], [4.71, 5.647, 6.395], [8.239, 2.899, 10.286], [0.608, 2.029, 8.041], [0.932, 1.259, 5.531], [1.029, 0.492, 10.212], [3.703, 7.352, 8.073], [3.475, 5.205, 10.909], [5.804, 9.42, 7.336], [4.63, 2.873, 10.852], [7.81, 5.319, 12.313], [8.168, 1.87, 6.886], [0.031, 1.416, 9.397], [9.794, 10.191, 6.763], [7.924, 0.419, 12.714], [5.557, 10.27, 11.617], [4.781, 7.936, 16.499], [0.265, 6.257, 5.642], [1.03, 7.616, 7.715], [5.348, 8.243, 6.268], [2.071, 10.156, 7.185], [5.714, 8.797, 8.84], [7.937, 3.423, 7.26], [9.94, 2.593, 10.439], [8.584, 0.428, 7.51], [2.597, 0.123, 10.48], [3.629, 3.859, 10.048], [2.226, 6.134, 11.308], [6.418, 3.913, 7.083], [10.377, 4.962, 6.549], [2.784, 7.264, 5.658], [4.75, 7.411, 10.72], [9.926, 8.72, 12.184], [7.982, 4.072, 11.314], [9.225, 10.571, 14.864], [0.256, 6.779, 8.88], [4.098, 2.132, 12.18], [8.157, 6.752, 11.637], [2.973, 2.084, 6.962], [9.608, 7.615, 9.663], [0.846, 8.879, 5.315], [2.908, 3.089, 12.97], [8.918, 4.305, 6.304], [7.765, 0.67, 14.285], [3.832, 0.921, 25.168], [10.452, 7.918, 23.704], [6.318, 2.669, 23.404], [5.98, 6.124, 20.878], [6.316, 6.168, 23.411], [1.068, 8.983, 19.099], [10.473, 8.902, 16.561], [5.193, 4.337, 21.544], [8.334, 1.213, 17.298], [2.508, 3.309, 20.434], [1.067, 9.667, 23.412], [0.757, 1.008, 18.326], [1.064, 6.169, 23.418], [6.486, 8.49, 15.645], [2.366, 6.416, 17.801], [2.539, 2.669, 24.796], [4.459, 2.56, 20.87], [9.081, 4.417, 25.173], [9.041, 2.674, 23.209], [1.19, 5.185, 12.238], [6.704, 2.217, 20.677], [3.794, 2.676, 23.212], [6.304, 2.335, 18.114], [10.452, 4.419, 23.701], [7.438, 1.113, 19.176], [8.665, 4.242, 16.402], [1.899, 6.152, 14.239], [8.383, 3.137, 21.314], [6.317, 9.668, 23.409], [9.211, 7.118, 18.95], [10.184, 4.263, 21.452], [3.793, 9.667, 23.216], [3.83, 4.418, 25.171], [9.039, 6.168, 23.216], [2.538, 6.167, 24.801], [0.465, 7.409, 18.006], [1.788, 0.462, 20.531], [4.663, 9.637, 20.835], [2.538, 9.667, 24.799], [2.581, 10.459, 18.556], [9.081, 0.921, 25.163], [9.079, 7.918, 25.174], [7.787, 9.667, 24.797], [10.391, 7.953, 21.589], [10.455, 0.919, 23.696], [6.639, 4.417, 25.222], [3.789, 6.168, 23.214], [7.789, 2.669, 24.793], [3.829, 7.918, 25.169], [5.205, 0.919, 23.698], [6.642, 0.92, 25.222], [1.389, 4.417, 25.228], [9.444, 6.243, 20.946], [7.787, 6.167, 24.799], [7.73, 4.938, 20.823], [0.711, 2.188, 20.057], [1.392, 0.92, 25.222], [1.389, 7.92, 25.232], [6.639, 7.919, 25.225], [9.125, 2.401, 19.619], [4.887, 0.881, 21.713], [6.348, 9.91, 19.813], [5.201, 4.418, 23.697], [9.041, 9.665, 23.214], [4.124, 5.399, 14.331], [1.407, 4.256, 15.032], [1.067, 2.67, 23.409], [5.202, 7.916, 23.698], [10.159, 1.134, 21.528], [0.062, 9.738, 20.744], [5.108, 7.856, 21.548], [0.74, 6.188, 19.82], [2.822, 9.992, 16.605], [10.357, 6.03, 16.552], [1.51, 1.783, 14.517], [10.092, 8.863, 14.173], [7.623, 8.37, 19.19], [6.569, 10.314, 14.923], [4.118, 5.699, 19.606], [8.952, 9.977, 19.537], [2.332, 7.794, 15.208], [1.013, 3.744, 18.391], [3.036, 0.996, 11.775], [1.308, 10.192, 14.502], [0.086, 6.92, 14.149], [6.262, 5.276, 12.828], [9.98, 0.299, 16.867], [6.108, 6.972, 18.985], [0.188, 3.988, 16.608], [7.432, 8.884, 17.299], [8.37, 7.978, 14.809], [5.62, 3.88, 15.96], [8.783, 6.048, 15.185], [4.247, 7.188, 18.18], [3.997, 1.114, 19.367], [8.778, 4.978, 13.554], [7.688, 7.413, 20.985], [2.243, 5.042, 19.416], [3.126, 2.099, 15.59], [3.703, 8.842, 19.237], [5.439, 7.688, 13.623], [7.701, 2.213, 14.669], [4.324, 8.708, 12.205], [7.208, 2.833, 16.453], [0.175, 2.041, 15.993], [1.113, 3.267, 11.758], [4.325, 3.356, 14.68], [2.669, 7.1, 12.536]]}, "run_times": ["melt and quench of 2 cells with the learned potential PET-MAD, 64 runs (180 atoms): 2,368 to 6,278 s each on 4 vCPUs (AMD EPYC, Intel Xeon).", "r²SCAN relaxation, 126 runs (180 atoms): 95 to 953 s each on 16 vCPUs (AMD EPYC, Intel Xeon).", "HSE06 single point, 4 runs (180 atoms): 495 to 912 s each on 16 vCPUs (AMD EPYC, Intel Xeon)."]}